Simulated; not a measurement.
{"formula": "Ca5P8", "space_group": "C2/m", "property": "Seebeck coefficient against doping and temperature", "of": {"carriers": "holes"}, "method": {"name": "Boltzmann equation at a constant relaxation time, on HSE06's bands with spin–orbit coupling, as our own script fitted them to its levels and r²SCAN's", "program": "The DFT code and BoltzTraP2 26.3.1"}, "notes": ["BoltzTraP2 interpolated the bands from 414 k-points that symmetry leaves distinct, and misses further points near the edges by about 1 meV.", "Each mass is that of one parabolic band with as many holes and the same conductivity or Seebeck coefficient.", "The values without an axis are for grains of all orientations side by side. In so low a symmetry the axes are the conductivity's principal ones, which are found anew at each doping and temperature.", "While one sign of carrier conducts, the coefficient depends on how the relaxation time changes with energy, and not on its length. The second set of values has scattering in proportion to the density of states, which in doped crystals missed measurements by more, nearly always falling short, and sometimes had the wrong sign.", "The highest power factor is sought among the dopings of 10¹⁷ to 10²¹ per cm³ that give the coefficient the carriers' own sign, and leave the Fermi level within 0.5 eV of the gap.", "Doping only moves the Fermi level in the static crystal's bands, which is crude at 10²¹ per cm³. Phonon drag and polarons are left out, and whether the crystal can be so doped or so heated isn't calculated.", "The remaining notes are on the crystal's structure and ground state.", "The gap in r²SCAN is typically 20 to 30% too narrow, by our tests."], "caution": "Some of these results are doubtful; see the notes after them.", "structure": {"cell": {"a": 6.911, "b": 11.901, "c": 7.487, "beta": 108.2}, "sites": [["Ca", "2a", 0, 0, 0], ["Ca", "4g", 0, 0.325, 0], ["Ca", "4h", 0, 0.1654, 0.5], ["P", "4i", 0.2784, 0, 0.7422], ["P", "4i", 0.4475, 0, 0.3366], ["P", "8j", 0.2315, 0.3476, 0.7401]], "relaxed_in": "r²SCAN", "starting_structure": "a calculated one from the Materials Project"}, "values": {"net_doping_per_cm3": [1e+18, 1e+19, 1e+20, 1e+21], "seebeck_coefficient_microvolt_per_K": {"300 K": [537, 341, 160, 46], "600 K": [639, 441, 250, 97], "900 K": [708, 510, 316, 144]}, "seebeck_coefficient_with_scattering_by_density_of_states_microvolt_per_K": {"300 K": [476, 280, 106, -22], "600 K": [568, 370, 178, 11], "900 K": [630, 432, 236, 55]}, "seebeck_coefficient_by_axis_microvolt_per_K": {"best conducting": {"300 K": [536, 340, 159, 45], "600 K": [636, 438, 246, 88], "900 K": [700, 502, 306, 131]}, "second": {"300 K": [538, 342, 161, 46], "600 K": [641, 443, 252, 101], "900 K": [711, 513, 318, 147]}, "third": {"300 K": [537, 340, 160, 46], "600 K": [648, 450, 260, 127], "900 K": [744, 546, 353, 198]}}, "conductivity_over_relaxation_time_1e18_per_ohm_m_s": {"300 K": [0.038, 0.38, 3.6, 23], "600 K": [0.029, 0.29, 2.8, 18], "900 K": [0.02, 0.2, 1.9, 14]}, "conductivity_over_relaxation_time_by_axis_1e18_per_ohm_m_s": {"best conducting": {"300 K": [0.06, 0.59, 5.6, 36], "600 K": [0.045, 0.45, 4.3, 28], "900 K": [0.03, 0.3, 2.9, 21]}, "second": {"300 K": [0.045, 0.45, 4.3, 28], "600 K": [0.035, 0.35, 3.3, 22], "900 K": [0.024, 0.24, 2.3, 17]}, "third": {"300 K": [0.0096, 0.095, 0.9, 5.5], "600 K": [0.0074, 0.074, 0.71, 5.0], "900 K": [0.0056, 0.056, 0.54, 4.5]}}, "undoped_seebeck_coefficient_microvolt_per_K": {"900 K": -438}, "undoped_seebeck_coefficient_with_scattering_by_density_of_states_microvolt_per_K": {"900 K": -526}, "undoped_seebeck_coefficient_by_axis_microvolt_per_K": {"best conducting": {"900 K": -544}, "second": {"900 K": -336}, "third": {"900 K": -377}}, "undoped_conductivity_over_relaxation_time_1e18_per_ohm_m_s": {"900 K": 0.00011}, "undoped_conductivity_over_relaxation_time_by_axis_1e18_per_ohm_m_s": {"best conducting": {"900 K": 0.00015}, "second": {"900 K": 0.00014}, "third": {"900 K": 2.9e-05}}, "undoped_carriers_of_each_sign_per_cm3": {"900 K": 1700000000000000.0}, "fermi_level_below_the_valence_band_top_eV": {"300 K": [-0.1, -0.04, 0.04, 0.19], "600 K": [-0.26, -0.14, -0.01, 0.16], "900 K": [-0.46, -0.28, -0.1, 0.11]}, "conductivity_mass_in_electron_masses": {"300 K": [0.74, 0.74, 0.78, 1.2], "600 K": [0.97, 0.97, 1.0, 1.5], "900 K": [1.4, 1.4, 1.5, 2.0]}, "seebeck_mass_in_electron_masses": {"300 K": [1.4, 1.4, 1.4, 1.5], "600 K": [1.5, 1.5, 1.6, 1.7], "900 K": [1.8, 1.8, 1.8, 1.9]}, "highest_power_factor_over_relaxation_time_1e10_W_per_m_K2_s": {"300 K": 9.4, "600 K": 21, "900 K": 30}, "doping_at_that_power_factor_per_cm3": {"300 K": 1e+20, "600 K": 3e+20, "900 K": 7e+20}, "seebeck_coefficient_at_that_power_factor_microvolt_per_K": {"300 K": 137, "600 K": 162, "900 K": 172}, "gap_of_these_bands_eV": 1.87}, "ground_state": {"method": "r²SCAN", "program": "dft", "energy_above_hull_meV_per_atom": 0, "magnetic_order": "none"}, "notes_on_the_results": {"notes": ["The bands are r²SCAN's, corrected by a fit to HSE06's own levels at 40 k-points. Near the edges the fit misses a point that is left out of it by about 7 meV, on average.", "The bands have a gap of 1.87 eV, against a gap of 1.42 eV in r²SCAN with spin–orbit coupling.", "Within 0.3 eV of their top, the valence bands have maxima at a point near k = (0.67, 0, −0.28) (2 valleys), at Γ (one valley, 0.20 eV lower) and at Γ (one valley, 0.28 eV lower). Here k is in the reciprocal axes of the conventional cell. Valleys with a barrier of under 15 meV between them count as one.", "The undoped values hang on the gap, and the coefficient above all on the assumption that electrons and holes have the same relaxation time. At 900 K they hold only for a perfect crystal, since a real one's defects can outnumber so few carriers. At 900 K the coefficient can be tens of μV/K off, since the sums count no state over 18 kT from the Fermi level. At 300 and 600 K the gap is too wide for the sums to give them."], "on_the_method": {"known_error": "In our only tests with gaps over 1 eV in r²SCAN, on three oxides and TiCoSb, whose gaps reach 2.2 eV, it fell short of all 14 measured coefficients, typically by a third."}}, "run_times": {"this_property": ["r²SCAN+SOC single point with band energies, 8 runs (13 atoms, 32 k-points): from 10 s (bands at 8 k-points) to 39 s (bands at 102 k-points) on 16 vCPUs (AMD EPYC), summing to 3.4 min.", "Gaussian-process model of a hybrid's correction to the bands, 3 runs: 2 to 3 s each on 4 vCPUs (Intel Xeon), summing to 7 s.", "HSE06+SOC single point with band energies, 2 runs (13 atoms, 18 k-points, light settings): 1.8 min (bands at 14 k-points) and 2.5 min (bands at 18 k-points) on 16 vCPUs (AMD EPYC).", "BoltzTraP2, band interpolation and Boltzmann transport (13 atoms, 11 bands, 414 irreducible k-points): 6 s on 4 vCPUs (Intel Xeon).", "BoltzTraP2, band interpolation and search for valleys (13 atoms, 11 bands, 414 irreducible k-points): 3 s on 4 vCPUs (Intel Xeon).", "Together these used 2.1 vCPU-hours."]}}